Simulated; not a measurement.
{"formula": "KI", "space_group": "Fm-3m", "property": "the optical frequencies, with the atoms that move in each", "method": {"name": "lattice dynamics at Γ, starting from the crystal as relaxed in revPBE", "program": "our DFT code", "run_in": "revPBE", "as_run": ["Our DFT code calculated the vibrations at Γ by perturbation theory in revPBE, for the relaxed crystal."], "in_general": "The harmonic frequencies at the zone centre of the primitive cell are calculated in the ground state's own method and magnetic order, for a metal or an insulator. They leave out the longitudinal shift, anharmonicity and the rest of the zone, so they can't show that a crystal is stable. Against 15 or more crystals' measurements, r²SCAN's and HSE06's highest frequency was typically 2 or 3% off, more if soft. Our DFT code gives the force constants, or VASP the forces on displaced atoms, from which our own scripts take them. The scripts impose the crystal's symmetry and the acoustic sum rule, and find the modes."}, "notes": ["Our DFT code calculated the vibrations at Γ by perturbation theory in revPBE, for the relaxed crystal."], "structure": {"cell": {"a": 7.393}, "sites": [["K", "4a", 0, 0, 0], ["I", "4b", 0.5, 0.5, 0.5]], "relaxed_in": "revPBE", "starting_structure": "a measured one from the Crystallography Open Database"}, "values": {"lowest_optical_vibration_at_Γ_in_cm⁻¹": 72, "highest_vibration_at_Γ_without_the_longitudinal_shift_in_cm⁻¹": 72}, "notes_on_the_results": {"notes": ["Optical vibrations at Γ in cm⁻¹: 72 (×3). Its kinetic energy is 76% K and 24% I. In a polar crystal these are the transverse frequencies.", "Each element's frequency in cm⁻¹, if one of its atoms moved in every primitive cell, all in step, with the other atoms held, as a root mean square over sites and directions: K 63 and I 35. The root mean square of all the frequencies at Γ, with the three acoustic ones as zero, is 51 cm⁻¹."]}, "run_times": {"this_calculation": ["Our DFT code, revPBE DFPT Γ-point phonons with their ground state (2 atoms, 5×5×5 k-mesh): 7 s on 4 vCPUs (Intel Xeon)."]}}